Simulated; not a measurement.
{"formula": "Pd8Cu", "space_group": "I4/mmm", "property": "magnetic moments under pressure", "method": {"name": "r²SCAN, from cells of slightly less and more volume with the shape and atoms relaxed, at 0 K", "program": "dft", "known_error": "In our tests of r²SCAN on three strongly magnetic metals, the net moment's fall with pressure was within 12% of the measured one in two of them, but three times too small in YFe₂, and in 29 crystals whose d ln m/d ln V was 1 or more, another meta-GGA found no magnetic order in half, and typically differed by a factor of two in the rest."}, "caution": "The crystal's structure or ground state is in some doubt; see the notes after the results.", "structure": {"cell": {"a": 8.233, "c": 3.872}, "sites": [["Pd", "8h", 0.3369, 0.3369, 0], ["Pd", "8i", 0.3298, 0, 0], ["Cu", "2a", 0, 0, 0]], "relaxed_in": "r²SCAN", "starting_structure": "a calculated one from the Alexandria database"}, "values": {"log_moment_slope_with_log_volume": null, "hydrostatic_bulk_modulus_GPa": 180}, "ground_state": {"method": "r²SCAN", "program": "dft", "energy_above_hull_meV_per_atom": 2, "magnetic_order": "ferromagnetic", "kind_of_order_is_decided_in_this_method": false}, "notes_on_the_results": {"notes": ["With 2% less and more volume (steps of 0.02 in ln V), and the shape and atoms relaxed, in the same magnetic order, the pressure changes by +3.83 and −3.37 GPa, which is a bulk modulus of 180 GPa. Each 1% of volume changes a by 0.34% and c by 0.32%.", "The moments are lost when squeezed, so no slope is given. From the squeezed cell to the stretched one, the integral of the spin density's size is 0.000, 0.055 and 0.130 μB per atom.", "The remaining notes are on the crystal's structure and ground state.", "The magnetic order is undecided, since the lowest states are too close to rank with confidence. DFT often gives a metal weak moments that the real one lacks, so this one's may not be real."]}, "run_times": {"this_property": ["r²SCAN relaxation in a fixed cell, 9 runs (9 atoms, 648 k-points, spin-polarised): from 15 s to 32 s (both of those: 1 step) on 16 vCPUs, summing to 3.5 min."]}}